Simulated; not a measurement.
{"defect": "interstitial Cu", "place": "0.7 Å into the amorphous SiO₂ from interface 2, monoclinic HfO₂(001) over amorphous SiO₂", "stack": "monoclinic HfO₂(001) on amorphous SiO₂", "series": ["an interstitial at one place by the interface (at atom O212) in a stack of monoclinic HfO₂(001) on amorphous SiO₂, by its element"], "model": "The clean cell has 267 atoms and is 11.5 × 11.6 Å in the plane. It repeats 13 Å of monoclinic HfO₂ and 14 Å of amorphous SiO₂, with no vacuum. The periodic stack has 13 Å of monoclinic HfO₂(001), at its own lattice, and 14 Å of amorphous SiO₂, with two abrupt interfaces and no hydrogen. The glass was melted and quenched between the crystal's faces, with springs to keep the crystal whole, on the learned potential NEP89, and then annealed on the learned potential PET-MAD, while a restraint kept the layers from polarising along the normal. This one was chosen from 8 that r²SCAN relaxed, by their energies, gaps, built-in fields and odd coordinations. r²SCAN aged it by keeping whichever of 377 local disturbances lowered it, and relaxed its atoms and its period. It is one model of many possible local structures.", "method": "Plane-wave PAW DFT in our DFT code, with waves that fade out about a cutoff of 510 eV and end at 561, the one k-point (¼, ¼, ¼) and 0.01 eV of Gaussian smearing. The meta-GGA r²SCAN and the screened hybrid HSE06 each relaxed all the atoms, at a fixed lattice. The learned potential PET-MAD, which knows no charge, relaxed 82 starts near this site and proposed 29 forms. Rough neutral single points, and then the relaxed states' orbitals, suggested which charges could be stable with the Fermi level between about -0.6 and 6.9 eV on HSE06's scale below. No charge past ±4 was tried, nor past ±2 in a cell that differs from the clean one only by an O atom or an added H. r²SCAN relaxed the likeliest forms, and some that were built by rule, with the charge +4, +3, +2, +1, 0 or −1. In each charge that it held, it also relaxed any new form among the lowest two that another learned potential found from those forms and 32 or more distortions. That search had two rounds, whose starts and forms are counted together, repeats included. The second had more and other distortions, and handed up to twice as many forms to r²SCAN. HSE06 relaxed the lowest of them and further starts, with the charge +3, +2, +1, 0 or −1. Each charge's lowest state was then solved again, in every functional, with a free spin and a search for lower electronic states. A charge counts only if it stays at the defect. Its periodic images are removed by this study's own solution of Komsa and Pasquarello's model, with a Gaussian charge and a fitted dipole between layers of calculated permittivity, lined up at the far atoms. As a check, HSE06 relaxed each state again in a cell of twice the area, without that search. A layer's band edges are calculated apart, in the same functional on a k-mesh, and lined up by the potential at its inner atoms. They are the bulk material's, and lack a thin layer's confinement, though a monolayer's are those of the lone sheet. A crystal's have r²SCAN's shift from spin–orbit coupling, which nothing else has, and a glass's lie in the tails of its bands. No energy has vibrations or temperature.", "known_errors": "Against 10 measured levels of dangling bonds at Si and SiC under SiO₂, HSE06 was 0.58 eV off on average (28% of the gap). That failed our check, as it did no better between like cases than predicting no change. On Si its +1/0 levels were on average 0.31 eV too low (28%), and its 0/−1 levels 0.13 eV too high (12%). On SiC those of a C adatom over a second-layer C, which may not be the measured centre, were 2.01 eV too high (62%). Against 46 measured levels of main-group defects in bulk crystals, placed in the middle of such stacks' channels, HSE06 gave a value for 43, and was 0.13 eV off on average (7% of the gap). That missed our marks, but beat predicting no change between like cases. Against 24 measured levels of transition metals placed likewise, HSE06 was 0.18 eV off on average (13% of the gap). That passed our check. Against 9 measured levels in insulators, which are less surely assigned, HSE06 gave a value for 7, and was 0.54 eV off on average (8% of the insulator's calculated gap), mostly too low. That missed our marks, but beat predicting no change between like cases. Against 36 measured valence offsets at insulators, HSE06 was 0.73 eV off on average (36% of their size), mostly too low. That missed our marks, but beat predicting no change between like cases. HSE06's isotropic hyperfine couplings were a median of 22% from 9 measured ones. That missed our marks, but beat predicting no change between like cases. This stack's HSE06 barrier for holes from monoclinic HfO₂ into amorphous SiO₂, as a mean over its interfaces, is 0.44 eV (43%) under the median of 2 laboratories' measurements. A 4×4 k-mesh moved r²SCAN's formation energies of seven defects by up to 0.03 eV (about 1%) in a stack on Si that is 12 Å wide, and a Si vacancy's by 0.18 eV (about 5%) in one of 11 Å. The search for forms had one round unless the method says two, and it can miss a lower one, above all in a glass. After one round, a harder search put some charge over 0.1 eV lower in r²SCAN in 18 of 70 random defects, by 0.55 eV on average (19% of those formation energies) and up to 1.3. After two, a third round did so in 8 of 50 others, by 0.47 eV on average (23% of those formation energies) and up to 1.0. A state with fewer than two unpaired electrons had our DFT code's light search for lower electronic states, and its standard one lowered none of 180 such states. In 139 defects, VASP's r²SCAN levels on the same structures differed by 0.02 eV on average (0.8% of the first layer's HSE06 gap).", "notes": ["In charge 0 and −1 the atoms ended in different forms in HSE06 and r²SCAN, so part of their difference is one of structure.", "The defect may have further levels in its own layer's wider gap, since a charge whose orbital lies in the bands of monoclinic HfO₂ can't be kept on it here."], "conventions": "Edges, levels and orbitals count from each functional's own valence edge of monoclinic HfO₂, where that layer comes nearest to the defect. A formation energy has the Fermi level there, and exchanges atoms with fcc Cu. A solid element has its r²SCAN structure, a dense k-mesh, and no spin unless it's Cr, Mn, Fe, Co or Ni. A hybrid's energy for a metal is a doubtful zero, as the program often warned there of an unstable state, and its search lowered Co and Ni by 0.1 to 0.3 eV an atom. Atoms keep their numbers in the clean stack. The near atoms' places count from the defect's centre, with z across the layers. Each is at its periodic image nearest that, so a bond may cross the cell's edge. An IAO charge is an atom's charge in our DFT code's intrinsic atomic orbitals. A distortion includes any shift of whole layers against each other, which so small a cell can exaggerate.", "band_edges_eV": {"HSE06": {"monoclinic HfO₂": {"valence": 0.0, "conduction": 5.68}, "amorphous SiO₂": {"valence": -0.61, "conduction": 6.86}}, "HISS": {"monoclinic HfO₂": {"valence": 0.0, "conduction": 6.51}, "amorphous SiO₂": {"valence": -0.67, "conduction": 7.87}}, "TASK": {"monoclinic HfO₂": {"valence": 0.0, "conduction": 5.51}, "amorphous SiO₂": {"valence": -0.54, "conduction": 7.95}}, "r²SCAN": {"monoclinic HfO₂": {"valence": 0.0, "conduction": 4.58}, "amorphous SiO₂": {"valence": -0.5, "conduction": 5.86}}, "G₀W₀ from HSE06, in the bulk crystal, on HSE06's scale, with no like correction to the defect's levels": {"known_error": "G₀W₀'s edges aren't shown to be better than the hybrids'. It has no vertex terms or vibrations, its gap of Si is 1.41 eV, or 26% over the 1.12 measured at room temperature, and a start from r²SCAN made seven crystals' gaps 6 to 15% narrower.", "monoclinic HfO₂": {"valence": -0.84, "conduction": 5.76}}}, "lowest held charges as the Fermi level rises through the gap of monoclinic HfO₂": {"HSE06": ["+2", "+1", "−1"], "HISS": ["+2", "+1", "−1"], "TASK": ["+2", "+1", "−1"], "r²SCAN": ["+2", "+1", "−1"]}, "charge_transition_levels": [{"charges": "+2/+1", "eV": {"HSE06": 1.78, "HISS": 2.27, "TASK": 1.21, "r²SCAN": 1.04}, "against monoclinic HfO₂": {"in the gap": ["HSE06", "HISS", "TASK", "r²SCAN"]}, "in_HSE06": {"both_charges_can_be_the_lowest": true, "mass_weighted_distortion_angstrom_root_u": 4.9, "note": "The two charges differ in their bonds, so the distortion and any relaxation energy include that rebonding, which may have a barrier.", "from the edges of monoclinic HfO₂, eV": {"over_valence": 1.78, "under_conduction": 3.9}, "from the edges of amorphous SiO₂, eV": {"over_valence": 2.39, "under_conduction": 5.08}, "at the fixed atoms of charge +2": {"vertical_level_eV": 3.21, "relaxation_energy_eV": 1.43}, "at the fixed atoms of charge +1": {"vertical_level_eV": 0.45, "relaxation_energy_eV": 1.33}, "eV in a cell of twice the area": 1.8}}, {"charges": "+1/0", "eV": {"HSE06": 4.51, "HISS": 5.3, "TASK": 4.41, "r²SCAN": 4.28}, "against monoclinic HfO₂": {"in the gap": ["HSE06", "HISS", "TASK", "r²SCAN"]}, "in_HSE06": {"both_charges_can_be_the_lowest": true, "mass_weighted_distortion_angstrom_root_u": 25.6, "note": "The two charges differ in their bonds, so the distortion and any relaxation energy include that rebonding, which may have a barrier.", "from the edges of monoclinic HfO₂, eV": {"over_valence": 4.51, "under_conduction": 1.17}, "from the edges of amorphous SiO₂, eV": {"over_valence": 5.13, "under_conduction": 2.35}, "at the fixed atoms of charge 0": {"vertical_level_eV": 2.1, "relaxation_energy_eV": 2.42}, "eV in a cell of twice the area": 4.53}}, {"charges": "+1/−1", "eV": {"HSE06": 4.52, "HISS": 5.26, "TASK": 4.29, "r²SCAN": 3.75}, "against monoclinic HfO₂": {"in the gap": ["HSE06", "HISS", "TASK", "r²SCAN"]}}, {"charges": "0/−1", "eV": {"HSE06": 4.53, "HISS": 5.22, "TASK": 4.17, "r²SCAN": 3.22}, "against monoclinic HfO₂": {"in the gap": ["HSE06", "HISS", "TASK", "r²SCAN"]}, "in_HSE06": {"both_charges_can_be_the_lowest": true, "mass_weighted_distortion_angstrom_root_u": 4.1, "from the edges of monoclinic HfO₂, eV": {"over_valence": 4.53, "under_conduction": 1.16}, "from the edges of amorphous SiO₂, eV": {"over_valence": 5.14, "under_conduction": 2.34}, "at the fixed atoms of charge 0": {"vertical_level_eV": 5.69, "relaxation_energy_eV": 1.17}, "at the fixed atoms of charge −1": {"vertical_level_eV": 3.26, "relaxation_energy_eV": 1.27}, "eV in a cell of twice the area": 4.49}}], "U = E(q+1) + E(q−1) − 2E(q), in eV, by q": {"+1": {"HSE06": 2.74, "HISS": 3.04, "TASK": 3.2, "r²SCAN": 3.24}, "0": {"HSE06": 0.01, "HISS": -0.09, "TASK": -0.24, "r²SCAN": -1.06}}, "charge_states": [{"charge": "+2", "formation_energy_eV": {"HSE06": -3.0, "HISS": -4.15, "r²SCAN": -1.39}, "in_HSE06": {"net_spin_moment_mu_B": 1, "atoms": [{"atom": "Cu268", "bonds_angstrom": {"O212": 1.932, "O203": 1.953, "O126": 1.958, "O251": 2.036, "O134": 2.211}, "iao_charge": 1.32}], "new_bonds_angstrom": {"O126–Cu268": 1.96, "O134–Cu268": 2.21, "O203–Cu268": 1.95, "O212–Cu268": 1.93, "O251–Cu268": 2.04}, "largest_move_of_a_host_atom_angstrom": {"within 5 Å": 0.39, "beyond": 0.13}, "hirshfeld_spins": {"Cu268": 0.71}, "hyperfine_couplings_MHz": [{"atom": "Cu268", "isotope": "Cu-63", "isotropic": -297.3, "principal_values": [-690.4, -427.3, 225.7]}, {"atom": "O203", "isotope": "O-17", "isotropic": -29.9, "principal_values": [-67.0, -11.4, -11.3]}, {"atom": "O212", "isotope": "O-17", "isotropic": -40.0, "principal_values": [-61.3, -29.5, -29.4]}, {"atom": "O126", "isotope": "O-17", "isotropic": -22.8, "principal_values": [-47.8, -10.4, -10.2]}], "localised_orbitals": [{"eV": 2.55, "spin": "down", "filling": 0.0, "share_on_the_near_atoms": 0.97, "largest_shares": {"Cu268": 0.69}}], "included_correction_for_periodic_images_eV": 0.29, "near_atoms_angstrom": {"O143": [1.17, -0.76, 1.02], "O134": [-1.11, -1.07, -1.08], "O203": [-1.9, 0.99, -0.1], "O208": [0.9, 0.92, -2.02], "Si188": [-1.96, 0.27, -1.54], "Cu268": [-2.38, -0.73, 0.7], "O131": [0.23, 2.12, 1.46], "Si164": [-0.31, -2.51, -1.02], "O126": [-1.46, -0.12, 2.32], "Hf8": [-0.14, -1.77, 2.2], "O234": [0.07, -3.04, 0.48], "Hf4": [-1.66, 1.94, 1.77], "O226": [0.94, -2.39, -1.99], "O230": [3.07, 1.12, -0.58], "Hf2": [2.78, -0.46, 1.96], "Si182": [2.31, 1.68, -1.91], "Si156": [0.0, 0.85, -3.36], "O212": [-2.4, -2.6, 1.16], "O251": [-4.41, -0.81, 0.58]}}, "change of HSE06's formation energy in a cell of twice the area, eV": -0.04, "higher_forms_without_the_electronic_search": {"r²SCAN": [{"eV_higher": 0.77, "net_spin_moment_mu_B": 1, "new_bonds_angstrom": {"O126–Cu268": 1.96, "Si187–O195": 1.84, "O203–Cu268": 1.94, "O212–Cu268": 1.86, "O251–Cu268": 2.0}, "broken_bonds_angstrom": {"Hf3–O243": 3.2, "Hf5–O239": 3.0, "Si187–O212": 3.52}}, {"eV_higher": 0.96, "net_spin_moment_mu_B": 1, "new_bonds_angstrom": {"Hf8–O134": 2.27, "O134–Cu268": 1.81, "O144–Si188": 1.82, "O203–Cu268": 2.07, "O212–Cu268": 2.06, "O251–Cu268": 1.95}, "broken_bonds_angstrom": {"O134–Si188": 3.64}}]}}, {"charge": "+1", "formation_energy_eV": {"HSE06": -1.22, "HISS": -1.89, "r²SCAN": -0.35}, "in_HSE06": {"net_spin_moment_mu_B": 0, "atoms": [{"atom": "Cu268", "bonds_angstrom": {"O126": 1.996, "O251": 2.041, "O212": 2.098, "O203": 2.202}, "bond_angles_degrees": [87.6, 88.3, 99.2, 111.8, 134.0, 144.5], "iao_charge": 0.8}], "new_bonds_angstrom": {"O126–Cu268": 2.0, "O203–Cu268": 2.2, "O212–Cu268": 2.1, "O251–Cu268": 2.04}, "largest_move_of_a_host_atom_angstrom": {"within 5 Å": 0.17, "beyond": 0.07}, "localised_orbitals": [{"eV": -0.03, "spin": "both", "filling": 1.0, "share_on_the_near_atoms": 0.91, "largest_shares": {"Cu268": 0.73}}, {"eV": 0.02, "spin": "both", "filling": 1.0, "share_on_the_near_atoms": 0.76, "largest_shares": {"Cu268": 0.62}}, {"eV": 0.22, "spin": "both", "filling": 1.0, "share_on_the_near_atoms": 0.96, "largest_shares": {"Cu268": 0.76}}, {"eV": 0.93, "spin": "both", "filling": 1.0, "share_on_the_near_atoms": 0.96, "largest_shares": {"Cu268": 0.68}}], "included_correction_for_periodic_images_eV": 0.07, "near_atoms_angstrom": {"O143": [1.11, -0.75, 1.02], "O134": [-1.03, -1.06, -1.09], "O203": [-1.74, 1.16, -0.17], "O208": [0.89, 0.93, -2.04], "Si188": [-1.92, 0.25, -1.47], "O131": [0.36, 2.16, 1.36], "Si164": [-0.31, -2.5, -1.02], "Cu268": [-2.52, -0.58, 0.94], "Hf8": [-0.24, -1.75, 2.16], "O126": [-1.39, 0.01, 2.48], "Hf4": [-1.51, 1.95, 1.66], "O234": [0.09, -3.06, 0.47], "O230": [3.04, 1.11, -0.59], "O226": [0.96, -2.44, -2.0], "Hf2": [2.72, -0.44, 1.96], "Si182": [2.29, 1.68, -1.92], "Si156": [-0.04, 0.81, -3.37], "O212": [-2.36, -2.66, 1.19], "O251": [-4.52, -0.82, 0.67]}}, "change of HSE06's formation energy in a cell of twice the area, eV": -0.01}, {"charge": "0", "formation_energy_eV": {"HSE06": 3.3, "HISS": 3.42, "r²SCAN": 3.93}, "in_HSE06": {"net_spin_moment_mu_B": 1, "atoms": [{"atom": "Cu268", "bonds_angstrom": {"O143": 1.873, "O203": 1.947, "Si164": 2.376}, "bond_angles_degrees": [94.2, 94.3, 155.0], "iao_charge": 0.91}, {"atom": "Si164", "bonds_angstrom": {"O226": 1.633, "O134": 1.633, "O216": 1.643, "Cu268": 2.376}, "bond_angles_degrees": [91.1, 93.4, 99.4, 109.2, 113.6, 145.3], "iao_charge": 1.24, "iao_charge_in_the_clean_stack": 1.8}, {"atom": "O234", "bonds_angstrom": {"Si187": 1.81, "Hf3": 2.039, "Hf8": 2.094}, "bond_angles_degrees": [103.8, 105.4, 114.5], "iao_charge": -0.81, "iao_charge_in_the_clean_stack": -0.87}], "new_bonds_angstrom": {"O143–Cu268": 1.87, "Si164–Cu268": 2.38, "Si187–O234": 1.81, "O203–Cu268": 1.95}, "broken_bonds_angstrom": {"Si164–O234": 2.58}, "largest_move_of_a_host_atom_angstrom": {"within 5 Å": 1.4, "beyond": 0.48}, "hirshfeld_spins": {"Cu268": 0.4, "Si164": 0.26}, "hyperfine_couplings_MHz": [{"atom": "Si164", "isotope": "Si-29", "isotropic": -600.2, "principal_values": [-667.9, -566.8, -565.9]}, {"atom": "Cu268", "isotope": "Cu-63", "isotropic": -366.9, "principal_values": [-660.7, -230.6, -209.6]}, {"atom": "O143", "isotope": "O-17", "isotropic": -67.2, "principal_values": [-86.8, -57.6, -57.1]}, {"atom": "O203", "isotope": "O-17", "isotropic": -34.1, "principal_values": [-50.8, -25.9, -25.5]}], "localised_orbitals": [{"eV": 0.17, "spin": "up", "filling": 1.0, "share_on_the_near_atoms": 0.89, "largest_shares": {"Cu268": 0.52, "O203": 0.11}}, {"eV": 0.24, "spin": "down", "filling": 1.0, "share_on_the_near_atoms": 0.93, "largest_shares": {"Cu268": 0.65, "O143": 0.15}}, {"eV": 1.21, "spin": "down", "filling": 1.0, "share_on_the_near_atoms": 0.94, "largest_shares": {"Cu268": 0.56, "Si164": 0.1}}, {"eV": 2.79, "spin": "up", "filling": 1.0, "share_on_the_near_atoms": 0.89, "largest_shares": {"Si164": 0.31, "Cu268": 0.25, "O143": 0.07, "O134": 0.07}}, {"eV": 5.17, "spin": "down", "filling": 0.0, "share_on_the_near_atoms": 0.87, "largest_shares": {"Cu268": 0.37, "Si164": 0.22}}], "included_correction_for_periodic_images_eV": 0.0, "near_atoms_angstrom": {"Cu268": [0.0, 0.0, 0.0], "O143": [1.21, -0.99, 1.03], "O203": [-1.63, 1.03, -0.31], "Si164": [-0.73, -1.87, -1.27], "O131": [0.27, 1.94, 1.4], "O208": [0.75, 1.15, -2.07], "O126": [-1.43, -0.09, 2.5], "Si188": [-2.25, 0.55, -1.73], "O134": [-1.75, -0.93, -2.13], "Hf8": [-0.38, -1.89, 2.19], "O226": [0.69, -2.01, -2.07], "Hf4": [-1.7, 1.78, 1.7], "O230": [2.85, 1.2, -0.55], "Si182": [2.23, 1.79, -1.93], "O234": [-0.22, -3.4, 0.74], "Hf2": [2.75, -0.57, 2.08], "Si156": [-0.17, 1.12, -3.43], "O216": [-1.6, -3.26, -1.24], "Si187": [-1.94, -3.73, 0.28], "Hf3": [0.5, -5.17, 1.45]}}, "change of HSE06's formation energy in a cell of twice the area, eV": 0.0, "higher_forms_without_the_electronic_search": {"HSE06": [{"eV_higher": 0.65, "net_spin_moment_mu_B": 1, "new_bonds_angstrom": {"Hf8–Cu268": 2.67, "O203–Cu268": 2.16, "O212–Cu268": 2.15, "O251–Cu268": 2.15}, "broken_bonds_angstrom": {"Hf5–O239": 3.4, "Hf8–O212": 3.41}}, {"eV_higher": 0.79, "net_spin_moment_mu_B": 1, "new_bonds_angstrom": {"O126–Cu268": 2.01, "O203–Cu268": 2.15, "O212–Cu268": 2.05, "O251–Cu268": 2.05}}], "r²SCAN": [{"eV_higher": 0.19, "net_spin_moment_mu_B": 1, "new_bonds_angstrom": {"O126–Cu268": 1.98, "O203–Cu268": 2.16, "O212–Cu268": 2.04, "O251–Cu268": 2.04}}]}}, {"charge": "−1", "formation_energy_eV": {"HSE06": 7.82, "HISS": 8.64, "r²SCAN": 7.15}, "in_HSE06": {"net_spin_moment_mu_B": 0, "atoms": [{"atom": "Cu268", "bonds_angstrom": {"O143": 1.995, "O203": 2.174, "Si164": 2.27}, "bond_angles_degrees": [93.4, 97.3, 152.4], "iao_charge": 0.71}, {"atom": "Si164", "bonds_angstrom": {"O134": 1.657, "O226": 1.668, "O216": 1.671, "Cu268": 2.27}, "bond_angles_degrees": [92.2, 94.5, 97.6, 105.6, 108.0, 152.5], "iao_charge": 1.05, "iao_charge_in_the_clean_stack": 1.8}, {"atom": "O234", "bonds_angstrom": {"Si187": 1.793, "Hf3": 2.004, "Hf8": 2.094}, "bond_angles_degrees": [103.4, 108.2, 117.2], "iao_charge": -0.79, "iao_charge_in_the_clean_stack": -0.87}], "new_bonds_angstrom": {"O143–Cu268": 2.0, "Si164–Cu268": 2.27, "Si187–O234": 1.79, "O203–Cu268": 2.17}, "broken_bonds_angstrom": {"Si164–O234": 2.58}, "largest_move_of_a_host_atom_angstrom": {"within 5 Å": 1.42, "beyond": 0.48}, "localised_orbitals": [{"eV": 1.55, "spin": "both", "filling": 1.0, "share_on_the_near_atoms": 0.98, "largest_shares": {"Cu268": 0.86}}, {"eV": 1.63, "spin": "both", "filling": 1.0, "share_on_the_near_atoms": 0.98, "largest_shares": {"Cu268": 0.85}}, {"eV": 1.67, "spin": "both", "filling": 1.0, "share_on_the_near_atoms": 0.96, "largest_shares": {"Cu268": 0.77}}, {"eV": 3.84, "spin": "both", "filling": 1.0, "share_on_the_near_atoms": 0.9, "largest_shares": {"Cu268": 0.4, "Si164": 0.21, "O143": 0.06}}], "included_correction_for_periodic_images_eV": 0.08, "near_atoms_angstrom": {"Cu268": [0.1, -0.03, -0.07], "O143": [1.37, -1.04, 1.09], "O203": [-1.68, 1.18, -0.37], "Si164": [-0.77, -1.81, -1.18], "O131": [0.34, 1.97, 1.35], "O208": [0.74, 1.15, -2.07], "Hf8": [-0.35, -1.83, 2.04], "O126": [-1.45, -0.05, 2.48], "Hf4": [-1.61, 1.78, 1.57], "O134": [-1.77, -0.9, -2.13], "Si188": [-2.26, 0.58, -1.76], "O226": [0.63, -2.02, -2.06], "O230": [2.86, 1.22, -0.56], "Si182": [2.22, 1.8, -1.93], "O234": [-0.23, -3.46, 0.74], "Hf2": [2.84, -0.57, 2.15], "Si156": [-0.18, 1.11, -3.43], "O216": [-1.64, -3.24, -1.24], "Si187": [-1.93, -3.75, 0.26], "Hf3": [0.51, -5.17, 1.48]}}, "change of HSE06's formation energy in a cell of twice the area, eV": -0.03, "higher_forms_without_the_electronic_search": {"HSE06": [{"eV_higher": 0.23, "net_spin_moment_mu_B": 0, "new_bonds_angstrom": {"Hf4–Cu268": 2.74, "Hf8–Cu268": 2.65, "Hf14–Cu268": 3.24, "Hf18–O126": 2.29, "O212–Cu268": 2.1, "O251–Cu268": 2.23}, "broken_bonds_angstrom": {"Hf5–O239": 3.31, "Hf8–O212": 3.38}}], "r²SCAN": [{"eV_higher": 0.3, "net_spin_moment_mu_B": 0, "new_bonds_angstrom": {"Hf5–Cu268": 2.49, "O134–Cu268": 2.06, "Si187–Cu268": 2.21, "O212–Cu268": 2.16, "O251–Cu268": 2.22}, "broken_bonds_angstrom": {"Hf5–O239": 3.47, "Si187–O212": 3.05}}, {"eV_higher": 0.95, "net_spin_moment_mu_B": 0, "new_bonds_angstrom": {"Hf8–O134": 2.06, "O126–Cu268": 2.08, "O134–Cu268": 1.99, "Si164–Si188": 2.34, "Si187–O234": 1.67, "O212–Cu268": 2.22, "O251–Cu268": 1.93}, "broken_bonds_angstrom": {"Hf4–O101": 3.05, "O134–Si188": 2.81, "Si164–O234": 2.88, "Si187–O239": 2.54}}, {"eV_higher": 1.61, "net_spin_moment_mu_B": 0, "new_bonds_angstrom": {"O126–Cu268": 1.93, "O203–Cu268": 2.38, "O212–Cu268": 1.93, "O251–Cu268": 2.19}, "broken_bonds_angstrom": {"Hf5–O239": 3.22, "Hf8–O212": 3.33}}]}}], "HSE06's levels beyond that range, without the electronic search, eV": {"+3/+2": -0.86}, "charges_tried_and_not_held": {"r²SCAN": {"+4": "a hole lay in the stack's own filled states, wholly or in part", "+3": "a hole lay in the stack's own filled states, wholly or in part"}}, "agreement_of_the_functionals": {"formation_energies_of_one_sign": "4 of 4"}, "run_times": ["r²SCAN relaxation in our DFT code (267 atoms): 128 s on 16 vCPUs (AMD EPYC).", "search of the defect's forms with the learned potential PET-MAD, 2 runs (268 atoms): 385 to 451 s each on 16 vCPUs (AMD EPYC, Intel Xeon).", "r²SCAN single point with a search for lower states in our DFT code (267 atoms): 174 s on 32 vCPUs (AMD EPYC).", "r²SCAN rough single points on the proposed forms in our DFT code, 8 runs (268 atoms): 143 to 583 s each on 16 vCPUs (AMD EPYC 9755, Intel Xeon 6975P-C, Intel Xeon Platinum 8488C).", "r²SCAN relaxation in our DFT code, 36 runs (267 to 268 atoms): 13 to 60 s each on one H100.", "relaxations with a learned potential, and not DFT, 8 runs (268 atoms): 10 to 20 s each on one shared H100.", "r²SCAN single point with a search for lower states in our DFT code, 4 runs (268 atoms): 19 to 35 s each on one H100.", "HSE06 relaxation in our DFT code (267 atoms): 445 s on 32 vCPUs (AMD EPYC).", "HSE06 single point with a search for lower states in our DFT code (267 atoms): 61 s on one H200.", "HSE06 relaxation in our DFT code, 14 runs (268 to 535 atoms): 21 to 179 s each on one H100.", "HSE06 single point with a search for lower states in our DFT code, 9 runs (268 atoms): 64 to 216 s each on one H100.", "HISS single point with a search for lower states in our DFT code, 4 runs (268 atoms): 83 to 94 s each on one H100.", "HISS single point with a search for lower states in our DFT code (267 atoms): 89 s on one H200.", "TASK single point with a search for lower states in our DFT code, 4 runs (268 atoms): 20 to 33 s each on one H100.", "TASK single point with a search for lower states in our DFT code (267 atoms): 20 s on one H200."]}